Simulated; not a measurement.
{"formula": "Sc2MgTiC", "space_group": "P4/mmm", "property": "plasma frequency and Fermi velocity", "method": {"name": "r²SCAN", "program": "The DFT code and BoltzTraP2 26.3.1", "known_error": "In our tests on 28 metals, its plasma frequencies missed the measured ones by 13% in the median and were mostly too high, most of all in the magnets Fe and FeSn, at 1.7 and 2.6 times the measured."}, "notes": ["BoltzTraP2 interpolated the bands from 480 irreducible k-points. The sums over the Fermi surface are at 300 K, without spin–orbit coupling, averaged over magnetic domains. The plasma frequency is Drude's, unscreened. All electrons are taken to have one mean free path λ, which isn't calculated. Correlations that make electrons heavier are left out.", "These are the figures of the magnetic order that is given, and can change much with that order."], "caution": "The crystal's structure or ground state is in some doubt; see the notes after the results.", "values": {"plasma_frequency_eV": 1.83, "rms_fermi_velocity_1e5_m_per_s": 2.01, "resistivity_times_mean_free_path_1e-16_ohm_m2": 32.0, "lowest_plasma_frequency_eV": 1.6, "highest_plasma_frequency_eV": 2.21, "resistivity_times_mean_free_path_along_best_axis_1e-16_ohm_m2": 21.8, "resistivity_times_mean_free_path_along_worst_axis_1e-16_ohm_m2": 41.8}, "structure": {"cell": {"a": 4.607, "c": 4.264}, "sites": [["Sc", "2e", 0, 0.5, 0.5], ["Mg", "1a", 0, 0, 0], ["Ti", "1c", 0.5, 0.5, 0], ["C", "1d", 0.5, 0.5, 0.5]], "relaxed_in": "r²SCAN", "starting_structure": "a calculated one from the Alexandria database"}, "ground_state": {"method": "r²SCAN", "program": "dft", "energy_above_hull_meV_per_atom": 77, "magnetic_order": "antiferromagnetic"}, "notes_on_the_results": {"notes": ["The plasma frequency is 1.60 eV in the ab plane and 2.21 along c, with a root mean square of 1.83. On their own k-mesh, these sums have 0.57 states per eV and atom at the Fermi level.", "The resistivity times λ is 41.8 × 10⁻¹⁶ Ω m² in the ab plane and 21.8 along c, with a harmonic mean of 32.0.", "The remaining notes are on the crystal's structure and ground state.", "Only some starts reach its moments, and DFT often gives such a metal moments that the real one lacks, so this one's may not be real."]}, "run_times": {"this_property": ["r²SCAN single point with band energies, 5 runs (10 atoms, 504 k-points, spin-polarised): from 16 s (bands at 90 k-points) to 39 s (bands at 320 k-points) on 16 vCPUs, summing to 1.9 min.", "BoltzTraP2, band interpolation and Boltzmann transport, 3 runs (10 atoms, 16 bands): from 5 s (90 irreducible k-points) to 7 s (480 irreducible k-points) on 4 vCPUs (AMD EPYC), summing to 17 s.", "Together these used 32 vCPU-minutes."]}}